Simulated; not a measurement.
{"step": "Ta(CH3)3Cl2* + H* → Ta(CH3)2Cl2* + CH4*", "covered_by": "H*, 24 in the cell, or 17.2 a nm²", "face": "Al₃Ta(110)", "about": "Part of a network of reactions for the thermal atomic layer deposition of Al3Ta on itself. The slab was cut from the crystal at rev-vdW-DF2's lattice (a = 3.846, c = 8.550 Å), and is 8.1 Å thick, with its lowest 57% of atoms held and Al outermost. In rev-vdW-DF2 it had the lowest surface energy of 23 endings of 9 low-index faces that aren't polar, each in its smallest cell, at chemical potentials midway between those of the film's equilibria with its two neighbouring solids. In rev-vdW-DF2's tests of this slab with Cl, CO and an adatom, a finer k-mesh than the energies' moved an energy of adsorption by up to 0.01 eV (0.7%), a wider cell (where the site was the same) by 0.01 eV (0.6%), and more held layers by 0.04 eV (2.3%), where the percentages are of those energies' mean size.", "method": "Plane-wave PAW DFT in our DFT code. rev-vdW-DF2 made the structures and vibrations, from starts that learned potentials proposed, and r²SCAN+rVV10, optB88-vdW and RPBE are single points on those structures. optB88-vdW is close kin to rev-vdW-DF2, so their agreement shows little. RPBE has no dispersion, so it binds large fragments too weakly, to the slab and to each other. A star marks what is adsorbed. Energies are electronic, with no zero-point energy unless they say so. PET-MAD ran with D3 dispersion. The slab is Al66Ta18, with its lowest 48 atoms held, in a cell of 1.40 nm² by 27.5 Å, with a dipole correction. Its k-mesh is 2×2 shifted for structures and 3×3 for energies, which are extrapolated from a Gaussian smearing of 0.2 eV. Each energy had a search for lower electronic states. rev-vdW-DF2's also tested for a magnet, and the other methods have spin only where it found one. In a bond or a structure the slab's atoms are marked (s) and the layer's (l), and z is from the slab's highest atom under the layer alone. Atoms count as bonded within 1.22 times the sum of their covalent radii plus 0.1 Å, and hollows of different stacking aren't told apart. Wavenumbers are with the slab held still, so by the reduced mass the stretch of a bond to one of its atoms is too low, by up to about half where that atom is much the lighter. The layer is held still too, so the stretch of a heavy atom's bond to one of its light atoms can be several times too low. The layer's copies are spectators, and whatever the equation names is added to them. Every structure has that same count, which stay whole on the slab but are arranged anew, and its energy is taken against the layer alone, as its own search arranged it, which needn't be the lowest way. What is added can squeeze the spectators into the rest of a small cell, which can cost more than on a wide face at this coverage. Only a metal atom that is added, bare or in a complex, may bond to spectators, and not if one of its ligands is their like. Any other bond to one counts as another species, and so as another step. Whether such a layer would form, or last at a process's temperature, isn't tested here. Each reactant and product is at its lowest found, in a cell of its own with the whole layer. But Ta(CH3)3Cl2* was sought by landing the free molecule, so a lower form may lie behind a barrier. A path may pass through such a form, and the values still count from the given one.", "the_layer_alone_in_rev-vdW-DF2": {"copies_by_their_bonds": {"H to 2 Al": 11, "H to 1 Al and 1 Ta": 6, "H to 1 Al": 3, "H to 2 Al and 1 Ta": 2, "H to 1 Ta": 2}, "copies_under_a_slab_atom": 1, "it_rebuilds_the_face": "It moves atoms of the slab by up to about 1.6 Å."}, "search": "The learned potential PET-MAD began 18 scans and 40 guesses with the bonds half made, tried tops in 112 further arrangements of the spectators, and refined the lowest. A further search put DFT's top on the clean face among the spectators. DFT tried only the lowest few paths, and a lower one may exist. Moves between sites, of the spectators too, are taken to be faster than the step.", "known_errors": ["Against 15 barriers of small molecules on Ru, Rh, Ir and NiAl, derived from measurements (three are those of functionals that match molecular beams, one of them RPBE), the mean absolute error was 0.41 eV (46% of the mean size) in rev-vdW-DF2, 0.50 (55%) in r²SCAN+rVV10, 0.35 (39%) in optB88-vdW and 0.16 (18%) in RPBE. On average rev-vdW-DF2 put the 7 from the gas 0.56 eV (77%) too low, the 5 splittings on the surface 0.29 eV (31%) too low and the 3 recombinations 0.28 eV (22%) too high. In rev-vdW-DF2, 29 differences between them of over 0.2 eV (0.87 on average) were 58% off, and 86% had the right sign. So rev-vdW-DF2 missed our pass mark (0.2 eV and 25%, with differences under 50% off and 85% right in sign). RPBE met it. Trends between faces are barely tested. No measured case had a halogen, a precursor or a large ligand, or was on Mo or a silicide.", "In all 26 whole reactions that were checked against tabulated enthalpies (of metal halides, carbonyls and RuO₄), all four methods put the way from the gaseous precursor to the film too far uphill, by a mean 1.6 to 1.9 eV a molecule (47% to 57% of the mean size). Their spread doesn't show this error, and how it's shared among the steps is unknown.", "That check is of clean faces. Among spectators only two values were checked, water's binding among O on Ru and CO's barrier to burning among O on Rh (with 0.44 of a layer, against the measured 0.5), and the mean absolute error was 0.18 eV (20% of the mean size) in rev-vdW-DF2, 0.33 (37%) in r²SCAN+rVV10, 0.18 (21%) in optB88-vdW and 0.27 (30%) in RPBE. These are too few for a pass.", "A lower arrangement may exist. A fragment that is no step's reactant has seldom had such a start.", "Of 161 random states and tops on covered faces, a search twice as long from another seed found one lower by over 0.1 eV for 29 (18%), by 1.12 eV at most, and only a higher one for 25. It found one for 1 of the 2 that had none.", "In 14 random cases with no spin in the narrower cells, VASP's r²SCAN+rVV10 gave the saddles' heights over their two ends within 0.008 eV of this program's on average (1.0% of their mean size), and 0.04 eV at worst."], "outcome": "The top is a saddle that was converged on DFT's forces, with a negative curvature along its mode. DFT relaxations from its two sides gave the structures before and after it. Those could stop at 0.05 eV/Å, so either may be a shelf and no true minimum.", "top_above_the_reactants_eV": {"covered": {"rev-vdW-DF2": 2.69, "r²SCAN+rVV10": 3.09, "optB88-vdW": 2.87, "RPBE": 2.25, "range": "0.84 eV, 31% of their mean size (0.40 eV without RPBE)"}, "clean": {"rev-vdW-DF2": 0.12, "r²SCAN+rVV10": 0.12, "optB88-vdW": 0.24, "RPBE": 0.73}}, "rise_of_the_top_from_the_clean_face_eV": {"rev-vdW-DF2": 2.19, "r²SCAN+rVV10": 2.4, "optB88-vdW": 2.17, "RPBE": 1.67, "range": "0.73 eV, 35% of their mean size (0.23 eV without RPBE)", "signs": "agree"}, "rates": {"about": "By transition-state theory, at kT/h over the highest in free energy of the top and the two sides, with no tunnelling, diffusion or count of equivalent paths. Where two fragments meet, a constant is per site, and is to be multiplied by both coverages. The adsorbate's atoms vibrate harmonically on a rigid slab, with imaginary modes and those under 50 cm⁻¹ raised to that, which understates the entropy of what is loosely bound. They leave out the layer's own vibrations and the entropy of its arrangements. The products apart have no energy here, so no rise to them is counted.", "°C": [200, 300, 400], "forward": {"rev-vdW-DF2_zero_point_change_to_the_top_eV": -0.03, "rev-vdW-DF2_prefactor_over_the_top_at_300_°C_per_s": "2.2e+13", "log10_rate_constant_per_s": {"rev-vdW-DF2": [-15.0, -10.1, -6.6], "r²SCAN+rVV10": [-19.2, -13.5, -9.5], "optB88-vdW": [-16.9, -11.6, -7.9], "RPBE": [-10.3, -6.2, -3.3], "range": [8.9, 7.3, 6.2], "range_without_RPBE": [4.2, 3.4, 2.9]}}}, "in_rev-vdW-DF2": {"apart": {"Ta(CH3)3Cl2*": "Cl to 1 Al; Ta to a spectator's H", "H*": "H to 1 Al"}, "along_the_path": {"before": {"eV_against_the_top_on_the_structures_mesh": -1.73, "parting_Ta1–C2_Å": 2.2, "forming_C2–H16_Å": 2.34, "bonded": "Ta to 1 Al; H to 1 Al; Ta to a spectator's H"}, "top": {"eV_against_the_top_on_the_structures_mesh": 0.0, "parting_Ta1–C2_Å": 2.31, "forming_C2–H16_Å": 1.43, "bonded": "H to 1 Al"}, "after": {"eV_against_the_top_on_the_structures_mesh": -1.17, "parting_Ta1–C2_Å": 5.12, "forming_C2–H16_Å": 1.1, "bonded": "it lies clear of the slab"}}, "at_the_top": {"bonds_to_the_slab_Å": {"H16–Al(s)": [1.85]}, "own_bonds_Å": {"Ta1–C2": 2.31, "Ta1–H5": 2.16, "Ta1–C6": 2.15, "Ta1–C10": 2.15, "Ta1–Cl14": 2.29, "Ta1–Cl15": 2.31}, "bader_charge_e": -0.14, "bader_charges_e": {"Ta1": 2.16, "C2": -0.37, "C6": -0.46, "C10": -0.41, "Cl14": -0.54, "Cl15": -0.54}, "work_function_eV": {"the_layer_alone": 4.42, "with_it": 4.37}, "wavenumbers_cm-1": "1092i 15 21 34 41 51 78 92 117 131 145 153 172 218 245 313 344 355 376 413 450 519 561 579 627 656 678 713 1076 1112 1170 1177 1249 1269 1338 1365 1367 1380 1397 2634 2899 2904 2977 2985 3001 3023 3059 3154", "to_the_nearest_spectators_Å": ["H5–H(l) 1.79", "H7–H(l) 2.34", "H8–H(l) 2.57"], "structure_Å": "Ta1 0.00 0.00 3.97; C2 -1.79 0.06 2.51; H3 -2.08 -0.98 2.43; H4 -2.49 0.76 2.98; H5 -0.85 0.46 2.04; C6 0.70 -1.50 2.59; H7 1.80 -1.47 2.55; H8 0.30 -1.42 1.57; H9 0.41 -2.49 2.99; C10 -1.56 -0.58 5.33; H11 -1.70 -1.66 5.16; H12 -2.54 -0.10 5.17; H13 -1.26 -0.45 6.38; Cl14 0.42 2.25 3.83; Cl15 1.50 -0.79 5.54; H16 -2.24 0.36 1.18; Al(s) -2.21 0.47 -0.67; H(l) 0.04 1.34 0.75; H(l) 3.91 -1.59 1.56; H(l) -1.14 -1.71 -0.54"}}, "notes": ["The two faces' tops are bound in unlike ways, so their difference includes a change of path."], "notes_on_the_results": {"doubts": ["Ta(CH3)3Cl2*, with the layer, moves an atom of the slab by about 1.59 Å, so it doesn't simply lie on the face as that was cut.", "H*, with the layer, moves an atom of the slab by about 1.66 Å, so it doesn't simply lie on the face as that was cut.", "The top, with the layer, moves an atom of the slab by about 1.77 Å, so it doesn't simply lie on the face as that was cut."]}, "run_times": ["a search for a fragment's layers with the learned potential PET-MAD (117 atoms): 1,854 s on 16 vCPUs (AMD EPYC).", "anneals by molecular dynamics, and relaxations with a learned potential, and not DFT (108 atoms): 93 s on one shared H100.", "relaxations with a learned potential, and not DFT (108 atoms): 1 s on one shared H100.", "rev-vdW-DF2 relaxation of a slab in our DFT code, 5 runs (108 atoms): 49 to 196 s each on 16 vCPUs (AMD EPYC, Intel Xeon).", "rev-vdW-DF2 single point on a slab in our DFT code, with a search for lower electronic states, 3 runs (108 atoms): 101 to 525 s each on 16 vCPUs (AMD EPYC, Intel Xeon).", "a search for a fragment's poses with the learned potential PET-MAD (99 atoms): 643 s on 16 vCPUs (AMD EPYC).", "a search for a step's saddles with the learned potential PET-MAD, 3 runs (100 to 124 atoms): 1,200 to 3,071 s each on 16 vCPUs (AMD EPYC, Intel Xeon).", "a search for a fragment's poses among spectators with the learned potential PET-MAD (123 atoms): 1,368 s on 16 vCPUs (Intel Xeon).", "rev-vdW-DF2 search for a saddle and its ends in our DFT code, with the learned potential PET-MAD choosing the steps, 2 runs (124 atoms): 2,637 to 6,199 s each on 16 vCPUs (Intel Xeon).", "r²SCAN+rVV10 single point on a slab in our DFT code, with a search for lower electronic states, 2 runs (108 to 124 atoms): 286 to 330 s each on 16 vCPUs (Intel Xeon).", "optB88-vdW single point on a slab in our DFT code, with a search for lower electronic states, 2 runs (108 to 124 atoms): 94 to 209 s each on 16 vCPUs (Intel Xeon).", "RPBE single point on a slab in our DFT code, with a search for lower electronic states, 2 runs (108 to 124 atoms): 35 to 57 s each on 16 vCPUs (AMD EPYC, Intel Xeon).", "rev-vdW-DF2 single point on a slab in our DFT code, with a search for lower electronic states (124 atoms): 189 s on 32 vCPUs (Intel Xeon).", "rev-vdW-DF2 force constants of an adsorbate by finite differences in our DFT code, 3 runs (124 atoms): 813 to 1,557 s each on 16 vCPUs (Intel Xeon)."]}